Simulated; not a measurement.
{"formula": "La2Fe2O7", "space_group": "Fd-3m", "property": "electric field gradients and quadrupole couplings", "method": {"name": "r²SCAN+U (U = 2.5 eV on Fe)", "program": "dft", "known_error": "In our tests on 74 crystals, none a known magnet or with a U, 83 quadrupole couplings lay typically 10% from the measured ones, but small ones can be far off, and in four salts with nearly degenerate d orbitals Fe's Mössbauer splittings were mostly 1.6 to 3 times too large."}, "notes": ["The gradients are for atoms at rest. Vzz is the tensor's principal value of largest size. A coupling is the size of eQVzz/h, for the isotope's tabulated quadrupole moment Q (Stone, IAEA, INDC(NDS)-0833, 2021). A site's number counts its element's sites in the structure's order.", "The gradients are those of the magnetic state, whose order, uneven filling of the orbitals or slight distortion can give a site a gradient or an asymmetry that the structure's symmetry forbids. Where it makes a site's atoms differ, the largest is given. An NQR line leaves out the hyperfine field of that order, which would split it.", "The remaining notes are on the crystal's structure and ground state.", "r²SCAN+U can choose the wrong magnetic order, or give one to a crystal that really has none."], "caution": "Some of these results are doubtful; see the notes after them.", "structure": {"origin_choice": 2, "cell": {"a": 10.389}, "sites": [["La", "16c", 0, 0, 0], ["Fe", "16d", 0.5, 0.5, 0.5], ["O", "8a", 0.125, 0.125, 0.125], ["O", "48f", 0.4265, 0.125, 0.125]], "relaxed_in": "r²SCAN+U (U = 2.5 eV on Fe)", "starting_structure": "a guess, made by putting other elements into another crystal's structure, and relaxing or resizing it with learned potentials"}, "values": {"sites": {"La": {"Vzz_1e21_V_per_m2": -19.7, "asymmetry": 0.0, "Vzz_axis": "along ⟨111⟩ (towards a neighbouring O)", "isotope": "139La", "quadrupole_coupling_size_MHz": 98.2, "highest_NQR_line_MHz": 21.0}, "Fe": {"Vzz_1e21_V_per_m2": 0.76, "asymmetry": 0.0}, "O1": {"Vzz_1e21_V_per_m2": 0.0}, "O2": {"Vzz_1e21_V_per_m2": 11.0, "asymmetry": 0.26, "isotope": "17O", "quadrupole_coupling_size_MHz": 6.81, "highest_NQR_line_MHz": 2.02}}}, "ground_state": {"method": "r²SCAN+U", "program": "dft", "energy_above_hull_meV_per_atom": 135, "magnetic_order": "ferromagnetic"}, "notes_on_the_results": {"notes": ["Among the atoms of La, Vzz lies along 4 different directions.", "At Fe and O2, a coarser mesh of k-points may change the gradient by up to a quarter, or by 0.04 × 10²¹ V/m² where it is small.", "The remaining notes are on the crystal's structure and ground state.", "The Fe ions lie on a symmetry axis and, by a rough count from the net moment, may have their d level partly filled, and no run started from a Jahn–Teller distortion that alternates from ion to ion. So r²SCAN+U could have missed a gap that needs such a distortion, or an order of the orbitals or charges.", "The electrons with a U may settle in several states, and this is the lowest that a search found in this cell.", "The crystal comes out as a metal with its U, which suits insulators: a U favours moments, and an order of charges or orbitals that would open a gap can be missed."]}, "run_times": {"this_property": ["r²SCAN+U single point with electric field gradients, 2 runs (22 atoms, spin-polarised): 21 s (7×7×7 k-mesh) and 33 s (9×9×9 k-mesh) on 16 vCPUs (AMD EPYC)."]}}